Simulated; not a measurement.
{"capacitor": "A film of polar (Pca2₁) Hf₀.₅Zr₀.₅O₂ (001), 8 cation planes thick, at the polar bulk's lattice, between Mo(110) electrodes, with 1/6 O removed for each outermost cation at the top face", "model": "It's a periodic stack at 0 K, which starts as one domain with abrupt, coherent interfaces, though the search may move their outermost anions. One slab of the electrode joins the film's top to the next image's bottom, which shorts the capacitor. The cell's area is 79.2 Å², each plane has 6 of the film's cations, and the electrodes are strained onto it. The alloy is one ordered arrangement, with the same composition in every layer, so its gap can differ from a random alloy's. Unless a change is named, the film starts stoichiometric, with each face ending in half of a plane of O, one for each outermost cation. Polarisation is counted from the cubic fluorite's, with every O kept between its two planes of cations.", "method": "Plane-wave PAW DFT in VASP 6.6.1 at 520 eV, with 2 irreducible k-points, Gaussian smearing of 0.15 eV and no spin. For each face the learned potential PET-MAD proposed structures, from a basin-hopping search of the registry and the outermost atoms' places, at one orientation of the electrode. Where it found several low ones, they were ranked by three DFT steps each, in a film of 6 cation planes whose middle was held as in the bulk. The whole stack's atoms and its third cell vector were then relaxed in r²SCAN+rVV10, with PET-MAD proposing the steps. Every other method is a single point on that structure. A barrier is the distance from the Fermi level to the film's band edge, extrapolated to its outermost cations along the straight line of the electrostatic potential at its middle's atoms, whose slope is the field. In a polar (001) fluorite that line is fitted with a tail from each face, which falls to 31% a plane, so its field is the one that the middle would have without the faces' distortions. r²SCAN+rVV10's edges are those of a crystal that repeats the film's middle, on a Γ-centred mesh and without spin–orbit coupling. Each other method's edges are those, moved by its difference from r²SCAN+rVV10 in the bulk. r²SCAN+rVV10, PBEsol, LDA and RPBE, whose gaps are too small, are each self-consistent in the whole stack, as is TASK, whose gap is wider. The values with HSE06's edges keep r²SCAN+rVV10's potential and Fermi level in the stack. The polarisation is the Berry phase of the crystal that repeats the middle, and the displacement field adds the electrons' response to the film's field, by PBEsol's optical permittivity. A layer's offset is null where it lacks a fifth or more of the bulk's anions. A contact is a pair within 1.2 times the sum of its covalent radii, and isn't a bond where anions lie between two metals.", "known_errors": "These ideal interfaces miss our marks against measured ones, which are rough, oxidised and full of defects. Our 52 barriers with HSE06's edges are a mean of 0.6 eV (28%) off, counting three that we couldn't calculate as wholly wrong, and their changes between electrodes 0.47 eV (94%), with 71% of signs right. In GaN the Fermi level always came out too near the valence band, by up to 1.2 eV. In our own tests, HSE06 in the whole stack differed from its edges alone by a mean of 0.15 eV, and by up to 0.7 (25%). An electrode twice as thick moved two stacks' barriers by up to 0.07 eV (3%), and Quantum ESPRESSO matched VASP's PBEsol barriers to a mean of 0.01 eV (under 1%). The barriers' changes on switching also miss our mark. Eight are a mean of 0.7 eV (130%) from measured ones, which is worse than guessing no change. SrRuO₃'s screening length on BaTiO₃ is 2.1 and 3.4 times two measured ones. An electrode twice as thick moved two stacks' changes by 0.05 eV (14 and 10%). The four built-in voltages that we checked against measurements were a mean of 1.3 V (about 190%) off, and two had the wrong sign. These energies have no measured values to be checked against. Faces of nearly the same energy can have very different barriers, and the search can miss a lower one. Between HfO₂, Hf₀.₅Zr₀.₅O₂ and ZrO₂ on one electrode, beyond the usual shift between those films, 30% of the barriers differed by over 0.25 eV (14% of their mean), and the worst by 2.5 eV, which can reverse the change on switching. So such a difference may come from the face that was found, and not from the film or electrode.", "numerical_checks": {"polarised_upwards": "The relaxation took 5 DFT points, and left a largest force of 0.023 eV/Å. With the faces' tails fitted, r²SCAN+rVV10's voltage across the film, as the top's barrier less the bottom's, is 0.04 V, where a plain line gives -0.14. A single point with spin ended with no moment over 0.05 µB. A finer k-mesh moves PBEsol's barriers by up to 0.015 eV (0.4% of its gap), and the voltage across the film from 0.047 to 0.046 V (by 2%).", "polarised_downwards": "The relaxation took 7 DFT points, and left a largest force of 0.017 eV/Å. With the faces' tails fitted, r²SCAN+rVV10's voltage across the film, as the top's barrier less the bottom's, is 0.12 V, where a plain line gives 0.26. A single point with spin ended with no moment over 0.05 µB. A finer k-mesh moves PBEsol's barriers by up to 0.017 eV (0.4% of its gap), and the voltage across the film from 0.105 to 0.075 V (by 29%)."}, "the_film's_bulk": {"lattice": "stress-free", "atoms_in_its_cell": 12, "that_cell's_r²SCAN+rVV10_edges_A": [5.245, 5.035, 5.057], "angles_deg": [90.0, 90.0, 90.0], "gaps_eV": {"r²SCAN+rVV10": 4.59, "PBEsol": 4.03, "LDA": 3.97, "RPBE": 4.14, "TASK": 5.33, "HSE06": 5.75}, "the_polar_phase's_r²SCAN+rVV10_polarisation_across_the_film_uC_per_cm2": 54.7, "its_PBEsol_optical_permittivity": 5.22}, "the_electrodes": {"crystal": "bcc Mo", "face": "Mo(110)", "r²SCAN+rVV10_bulk_a_b_c_A": [3.14, 3.14, 3.14], "principal_strains_to_fit_the_film_percent": [2.6, 0.7], "atomic_planes": 5, "atoms_in_its_first_plane": {"Mo": 11}}, "on_switching": {"about": "Each polarity has its own lowest interfaces, so these include any change in their bonding or registry, which a real electrode may not follow. The effective screening length is ε₀ times the barrier's change over the displacement field's, and is negative where that bonding outweighs the imperfect screening.", "the_bottom_electrode": {"electron_barrier_with_the_polarisation_pointing_away_less_towards_it_eV": {"r²SCAN+rVV10": 0.07, "PBEsol": 0.05, "LDA": 0.05, "RPBE": 0.05, "TASK": 0.07, "the_methods_agree_in_sign": "yes", "PBEsol_on_a_finer_k-mesh": 0.05}, "r²SCAN+rVV10_effective_screening_length_A": 0.006}, "the_top_electrode": {"electron_barrier_with_the_polarisation_pointing_away_less_towards_it_eV": {"r²SCAN+rVV10": 0.01, "PBEsol": 0.0, "LDA": 0.0, "RPBE": 0.0, "TASK": 0.01, "the_methods_agree_in_sign": "too close to tell", "PBEsol_on_a_finer_k-mesh": -0.02}, "r²SCAN+rVV10_effective_screening_length_A": 0.001}, "built-in_voltage_as_the_top's_electron_barrier_less_the_bottom's_interpolated_to_no_displacement_field_V": {"r²SCAN+rVV10": 0.08, "PBEsol": 0.08, "LDA": 0.08, "RPBE": 0.08, "TASK": 0.08, "the_methods_agree_in_sign": "yes"}, "mean_of_the_two_electron_barriers_upwards_less_downwards_eV": {"r²SCAN+rVV10": 0.03, "PBEsol": 0.02, "LDA": 0.02, "RPBE": 0.03, "TASK": 0.03, "the_methods_agree_in_sign": "too close to tell"}, "energy_polarised_upwards_less_downwards_J_per_m2": {"r²SCAN+rVV10": -0.04, "PBEsol": -0.04, "LDA": -0.05, "RPBE": -0.01, "the_methods_agree_in_sign": "too close to tell", "PBEsol_on_a_finer_k-mesh": -0.04}, "r²SCAN+rVV10_voltage_on_the_top_electrode_that_would_make_both_equally_stable_to_first_order_V": 0.04}, "what_the_change_does": {"about": "These are against the same capacitor with no change. The changed face was searched afresh, so they include any change in its reconstruction or registry, which can outweigh a small change's own effect. The O goes to O₂ at 0 K, with no zero-point energy or correction of the molecule's binding.", "without_the_change": "It stays polar, with 98% of the bulk's polarisation across its middle.", "polarised_upwards": {"outcome": "It stays polar, with 99% of the bulk's polarisation across its middle.", "shift_of_the_top's_electron_barrier_eV": {"r²SCAN+rVV10": 0.13, "PBEsol": 0.13, "LDA": 0.13, "RPBE": 0.13, "TASK": 0.14, "the_methods_agree_in_sign": "yes"}, "energy_of_the_change_eV_for_each_atom_removed": {"r²SCAN+rVV10": 4.29, "PBEsol": 4.01, "LDA": 4.45, "RPBE": 3.54, "the_methods_agree_in_sign": "yes", "PBEsol_on_a_finer_k-mesh": 4.01}}, "polarised_downwards": {"outcome": "It stays polar, with 97% of the bulk's polarisation across its middle.", "shift_of_the_top's_electron_barrier_eV": {"r²SCAN+rVV10": 0.06, "PBEsol": 0.06, "LDA": 0.06, "RPBE": 0.06, "TASK": 0.06, "the_methods_agree_in_sign": "yes"}, "energy_of_the_change_eV_for_each_atom_removed": {"r²SCAN+rVV10": 4.5, "PBEsol": 4.22, "LDA": 4.69, "RPBE": 3.61, "the_methods_agree_in_sign": "yes", "PBEsol_on_a_finer_k-mesh": 4.23}}}, "polarised_upwards": {"outcome": "It stays polar, with 99% of the bulk's polarisation across its middle.", "between_the_outermost_cation_planes_A": 17.6, "barriers_at_the_bottom_and_top_eV": {"HSE06's edges on r²SCAN+rVV10's line-up": {"for_electrons": [2.01, 2.05], "for_holes": [3.77, 3.73]}, "r²SCAN+rVV10": {"for_electrons": [1.59, 1.63], "for_holes": [3.03, 2.99]}, "PBEsol": {"for_electrons": [1.34, 1.38], "for_holes": [2.71, 2.66]}, "LDA": {"for_electrons": [1.28, 1.33], "for_holes": [2.71, 2.67]}, "RPBE": {"for_electrons": [1.4, 1.45], "for_holes": [2.76, 2.71]}, "TASK": {"for_electrons": [1.9, 1.94], "for_holes": [3.45, 3.41]}, "PBEsol_on_a_finer_k-mesh": {"for_electrons": [1.35, 1.4], "for_holes": [2.7, 2.65]}}, "upward_field_in_the_film_MV_per_cm": {"r²SCAN+rVV10": 0.2, "PBEsol": 0.3, "LDA": 0.3, "RPBE": 0.3, "TASK": 0.2}, "r²SCAN+rVV10_in_the_middle": {"upward_polarisation_of_its_structure_at_no_field_uC_per_cm2": 54.4, "upward_displacement_field_uC_per_cm2": 54.5, "strain_across_the_film_percent": -0.1}, "r²SCAN+rVV10_cation_planes_from_the_bottom": {"height_A": [0.0, 2.5, 5.04, 7.57, 10.1, 12.62, 15.14, 17.6], "cations'_offset_above_their_layer's_anions_A": [null, 0.27, 0.29, 0.29, 0.29, 0.3, 0.3, null], "that_offset_in_the_bulk_A": [0.29, 0.29, 0.29, 0.29, 0.29, 0.29, 0.29, 0.29], "states_at_the_Fermi_level_per_eV_and_cation": [0.096, 0.0058, 0.0003, 2.7e-05, 6e-05, 0.00073, 0.0095, 0.19], "cations'_mean_Bader_charge_e": [2.45, 2.67, 2.67, 2.67, 2.67, 2.67, 2.66, 2.21]}, "r²SCAN+rVV10_interfaces": {"bottom": {"outermost_cations_to_the_electrode's_first_plane_A": 2.79, "that_plane's_buckling_A": 0.27, "outermost_non-metals'_heights_beyond_those_cations_A": {"O": [1.14, 1.18, 1.22, 1.35, 1.35, 1.48]}, "contacts_from_the_film_to_the_electrode": [{"pair": "O–Mo", "per_nm2": 18.9, "shortest_and_mean_A": [2.07, 2.18]}, {"pair": "Zr–Mo", "per_nm2": 13.9, "shortest_and_mean_A": [2.94, 3.41]}, {"pair": "Hf–Mo", "per_nm2": 12.6, "shortest_and_mean_A": [2.95, 3.41]}], "Bader_charge_of_the_electrode's_nearer_half_e_per_nm2": 3.06, "outermost_non-metals'_mean_Bader_charges_e": {"O": -1.24}, "search": "PET-MAD relaxed 192 structures, and DFT tried 4. In J/m² over the chosen one they had 0.00, 0.04, 0.14, 0.15 in r²SCAN+rVV10, roughly, and 0.00, 0.05, 0.10, 0.11 on PET-MAD."}, "top": {"outermost_cations_to_the_electrode's_first_plane_A": 2.52, "that_plane's_buckling_A": 0.32, "outermost_non-metals'_heights_beyond_those_cations_A": {"O": [0.21, 0.28, 0.46, 0.73, 0.81]}, "contacts_from_the_film_to_the_electrode": [{"pair": "O–Mo", "per_nm2": 8.8, "shortest_and_mean_A": [2.13, 2.18]}, {"pair": "Zr–Mo", "per_nm2": 13.9, "shortest_and_mean_A": [2.75, 3.14]}, {"pair": "Hf–Mo", "per_nm2": 15.1, "shortest_and_mean_A": [2.78, 3.29]}], "the_film_is_reconstructed_here": "Its atoms under the outermost cations lie up to 0.7 Å from the bulk's sites.", "Bader_charge_of_the_electrode's_nearer_half_e_per_nm2": -0.78, "outermost_non-metals'_mean_Bader_charges_e": {"O": -1.27}, "search": "PET-MAD relaxed 192 structures, and DFT tried 4. In J/m² over the chosen one they had 0.25, 0.00, 0.10, 0.47 in r²SCAN+rVV10, roughly, and -0.00, 0.00, 0.02, 0.38 on PET-MAD."}}, "r²SCAN+rVV10_structure": {"formula": "O95Hf24Zr24Mo55", "cell_A": [[5.245, 0.0, 0.0], [0.005, 15.105, 0.0], [-1.838, -3.231, 31.581]], "only_these_atoms_are_printed": "those from 0.7 Å inside the outermost cations' planes to 3.7 Å outside", "atoms_x_y_z_A": "Mo 3.42 13.17 -2.94; Mo 0.68 14.70 -2.93; Mo 2.12 6.35 -2.90; Mo 4.93 5.03 -2.85; Mo 3.88 10.62 -2.85; Mo 2.44 3.52 -2.74; Mo 0.98 11.88 -2.73; Mo 1.55 9.34 -2.71; Mo 3.00 0.81 -2.70; Mo 5.20 2.13 -2.67; Mo 4.38 7.67 -2.67; O 1.35 4.98 -1.48; O 4.15 3.72 -1.35; O 3.40 9.18 -1.35; O 0.73 13.46 -1.22; O 3.32 14.32 -1.18; O 0.65 8.33 -1.14; Hf 5.08 14.98 -0.05; Zr 2.46 7.65 -0.03; Zr 2.44 12.71 -0.03; Hf 5.09 10.00 -0.01; Zr 2.60 2.53 0.03; Hf 5.14 4.99 0.09; O 0.81 1.58 0.63; O 3.43 5.98 0.68; O 3.42 11.03 0.69; Hf 0.04 2.36 17.38; Hf 0.17 7.69 17.59; Zr 2.78 5.15 17.62; Hf 0.08 12.72 17.64; Zr 2.79 9.83 17.68; Zr 2.75 14.92 17.69; O 2.12 7.07 17.82; O 4.72 5.82 17.88; O 4.14 11.21 18.06; O 1.69 1.45 18.33; O 1.51 11.40 18.41; Mo 2.10 7.33 19.97; Mo 0.70 0.37 20.01; Mo 2.99 1.93 20.03; Mo 4.86 5.87 20.03; Mo 1.33 12.78 20.12; Mo 1.48 10.03 20.14; Mo 3.72 14.15 20.14; Mo 4.42 8.66 20.16; Mo 4.05 11.42 20.17; Mo 0.06 3.22 20.26; Mo 2.51 4.54 20.29"}}, "polarised_downwards": {"outcome": "It stays polar, with 97% of the bulk's polarisation across its middle.", "between_the_outermost_cation_planes_A": 17.64, "barriers_at_the_bottom_and_top_eV": {"HSE06's edges on r²SCAN+rVV10's line-up": {"for_electrons": [1.94, 2.06], "for_holes": [3.83, 3.71]}, "r²SCAN+rVV10": {"for_electrons": [1.52, 1.64], "for_holes": [3.09, 2.97]}, "PBEsol": {"for_electrons": [1.28, 1.39], "for_holes": [2.76, 2.65]}, "LDA": {"for_electrons": [1.23, 1.33], "for_holes": [2.76, 2.65]}, "RPBE": {"for_electrons": [1.35, 1.45], "for_holes": [2.8, 2.7]}, "TASK": {"for_electrons": [1.83, 1.95], "for_holes": [3.51, 3.39]}, "PBEsol_on_a_finer_k-mesh": {"for_electrons": [1.3, 1.37], "for_holes": [2.74, 2.67]}}, "upward_field_in_the_film_MV_per_cm": {"r²SCAN+rVV10": 0.7, "PBEsol": 0.6, "LDA": 0.6, "RPBE": 0.6, "TASK": 0.7}, "r²SCAN+rVV10_in_the_middle": {"upward_polarisation_of_its_structure_at_no_field_uC_per_cm2": -53.1, "upward_displacement_field_uC_per_cm2": -52.8, "strain_across_the_film_percent": 0.0}, "r²SCAN+rVV10_cation_planes_from_the_bottom": {"height_A": [0.0, 2.49, 5.01, 7.54, 10.07, 12.6, 15.14, 17.64], "cations'_offset_above_their_layer's_anions_A": [null, -0.28, -0.29, -0.28, -0.28, -0.28, -0.27, null], "that_offset_in_the_bulk_A": [-0.29, -0.29, -0.29, -0.29, -0.29, -0.29, -0.29, -0.29], "states_at_the_Fermi_level_per_eV_and_cation": [0.16, 0.0078, 0.00063, 4.7e-05, 3e-05, 0.00036, 0.0067, 0.11], "cations'_mean_Bader_charge_e": [2.27, 2.66, 2.67, 2.67, 2.67, 2.67, 2.67, 2.41]}, "r²SCAN+rVV10_interfaces": {"bottom": {"outermost_cations_to_the_electrode's_first_plane_A": 2.58, "that_plane's_buckling_A": 0.31, "outermost_non-metals'_heights_beyond_those_cations_A": {"O": [0.27, 0.37, 0.48, 0.84, 0.85, 1.07]}, "contacts_from_the_film_to_the_electrode": [{"pair": "O–Mo", "per_nm2": 11.4, "shortest_and_mean_A": [2.12, 2.18]}, {"pair": "Hf–Mo", "per_nm2": 13.9, "shortest_and_mean_A": [2.78, 3.28]}, {"pair": "Zr–Mo", "per_nm2": 15.1, "shortest_and_mean_A": [2.8, 3.25]}], "the_film_is_reconstructed_here": "Its atoms under the outermost cations lie up to 0.9 Å from the bulk's sites.", "Bader_charge_of_the_electrode's_nearer_half_e_per_nm2": 0.4, "outermost_non-metals'_mean_Bader_charges_e": {"O": -1.26}, "search": "PET-MAD relaxed 192 structures, and DFT tried 4. In J/m² over the chosen one they had 0.17, 0.00, 0.04, 0.03 in r²SCAN+rVV10, roughly, and -0.03, 0.00, 0.01, 0.01 on PET-MAD."}, "top": {"outermost_cations_to_the_electrode's_first_plane_A": 2.77, "that_plane's_buckling_A": 0.29, "outermost_non-metals'_heights_beyond_those_cations_A": {"O": [1.1, 1.19, 1.21, 1.33, 1.34]}, "contacts_from_the_film_to_the_electrode": [{"pair": "O–Mo", "per_nm2": 15.1, "shortest_and_mean_A": [2.09, 2.18]}, {"pair": "Hf–Mo", "per_nm2": 12.6, "shortest_and_mean_A": [2.81, 3.39]}, {"pair": "Zr–Mo", "per_nm2": 12.6, "shortest_and_mean_A": [2.98, 3.35]}], "Bader_charge_of_the_electrode's_nearer_half_e_per_nm2": 1.82, "outermost_non-metals'_mean_Bader_charges_e": {"O": -1.25}, "search": "PET-MAD relaxed 192 structures, and DFT tried 4. In J/m² over the chosen one they had 0.00, 0.05, 0.13, 0.11 in r²SCAN+rVV10, roughly, and 0.00, 0.02, 0.07, 0.07 on PET-MAD."}}, "r²SCAN+rVV10_structure": {"formula": "O95Hf24Zr24Mo55", "cell_A": [[5.245, 0.0, 0.0], [0.005, 15.105, 0.0], [-1.177, 6.346, 31.652]], "only_these_atoms_are_printed": "those from 0.7 Å inside the outermost cations' planes to 3.7 Å outside", "atoms_x_y_z_A": "Mo 2.84 0.56 -2.72; Mo 5.23 1.94 -2.70; Mo 0.91 11.54 -2.61; Mo 1.24 8.79 -2.60; Mo 1.58 6.11 -2.60; Mo 3.95 7.44 -2.58; Mo 3.83 10.19 -2.58; Mo 2.23 3.30 -2.58; Mo 0.52 14.26 -2.49; Mo 4.58 4.79 -2.49; Mo 3.24 12.84 -2.42; O 4.06 1.10 -1.07; O 3.79 8.78 -0.85; O 3.62 3.67 -0.84; O 1.16 8.91 -0.48; O 0.64 14.30 -0.37; O 3.22 13.16 -0.27; Zr 2.49 10.31 -0.12; Zr 2.45 5.17 -0.10; Hf 5.17 7.44 -0.08; Hf 5.13 12.48 -0.01; Zr 2.53 15.05 0.06; Hf 5.02 2.50 0.25; O 1.80 14.14 16.95; Hf 0.09 0.01 17.59; Hf 0.13 10.13 17.62; Zr 2.81 2.50 17.62; Zr 2.79 7.43 17.65; Hf 0.19 5.15 17.66; Zr 2.75 12.47 17.69; O 4.50 11.73 18.74; O 1.88 5.81 18.82; O 4.48 6.69 18.85; O 1.74 10.96 18.97; O 4.29 1.43 18.98; Mo 0.55 12.58 20.24; Mo 1.97 4.19 20.34; Mo 3.48 10.87 20.35; Mo 4.96 2.90 20.36; Mo 4.08 8.26 20.36; Mo 2.56 1.38 20.37; Mo 0.09 0.09 20.39; Mo 1.17 9.58 20.48; Mo 2.84 13.85 20.50; Mo 1.63 7.01 20.52; Mo 4.36 5.47 20.54"}}, "run_times": ["r²SCAN+rVV10 relaxation of the film's bulk crystal in VASP (12 atoms): 974 s on 32 vCPUs (AMD EPYC).", "r²SCAN+rVV10, PBEsol, LDA, RPBE, TASK band edges of the film's bulk crystal in VASP (12 atoms): 110 s on 32 vCPUs (AMD EPYC).", "HSE06 band edges of the film's bulk crystal in VASP (12 atoms): 2,856 s on 32 vCPUs (AMD EPYC).", "r²SCAN+rVV10 Berry phases and PBEsol optical permittivity of the film's bulk crystal in VASP (12 atoms): 1,084 s on 32 vCPUs (AMD EPYC).", "r²SCAN+rVV10 relaxation of an electrode's bulk crystal in VASP (2 atoms): 164 s on 16 vCPUs (AMD EPYC).", "r²SCAN+rVV10 relaxation and single points of a molecule in VASP (2 atoms): 313 s on 16 vCPUs (AMD EPYC).", "search for an interface's structure with the learned potential PET-MAD, 4 runs (126 to 127 atoms): 789 to 1,125 s each on 32 vCPUs (AMD EPYC).", "first relaxation of a capacitor with the learned potential PET-MAD, 18 runs (162 to 199 atoms): 20 to 80 s each on 8 vCPUs (AMD EPYC, Intel Xeon).", "r²SCAN+rVV10 relaxation of a capacitor in VASP, with steps from PET-MAD, 18 runs (162 to 199 atoms): 1,374 to 5,478 s each on 32 vCPUs (AMD EPYC, Intel Xeon).", "r²SCAN+rVV10 single point of a capacitor in VASP, with Bader charges by critic2, 3 runs (198 to 199 atoms): 1,845 to 2,178 s each on 32 vCPUs (AMD EPYC, Intel Xeon).", "PBEsol, LDA, RPBE single points of a capacitor in VASP, 3 runs (198 to 199 atoms): 1,077 to 2,089 s each on 32 vCPUs (AMD EPYC, Intel Xeon).", "PBEsol single point of a capacitor in VASP, 3 runs (198 to 199 atoms): 1,077 to 2,050 s each on 32 vCPUs (AMD EPYC).", "r²SCAN+rVV10 single point of a capacitor with spin in VASP, 3 runs (198 to 199 atoms): 3,737 to 4,545 s each on 32 vCPUs (AMD EPYC).", "TASK single point of a capacitor in VASP, 3 runs (198 to 199 atoms): 1,799 to 3,344 s each on 32 vCPUs (AMD EPYC).", "r²SCAN+rVV10 band edges and Berry phase of a crystal that repeats the film's middle in VASP, 3 runs (12 atoms): 83 to 96 s each on 32 vCPUs (AMD EPYC)."]}